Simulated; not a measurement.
{"formula": "ZnCoTeO6", "space_group": "P-31c", "property": "electronic permittivity and Born charges", "method": {"name": "HSE06 perturbation theory, with the ions held, on the structure from r²SCAN+U (U = 2.3 eV on Co), in its magnetic order and averaged over that order's domains", "program": "dft", "known_error": "In our tests of HSE06 on 15 magnetic insulators, beside four in which it gave no value or didn't finish, the electronic permittivity was typically 6% from the measured one, and no crystal's mean error was much over 10%, except in two compounds of Eu, whose values were 20 and 51% too high."}, "notes": ["The indices and the reflectance, at normal incidence, hold well below the gap and above the vibrations, and the polarisability is by Clausius and Mossotti's relation. A single permittivity is a mean over directions, and the single index and the reflectance follow from the mean electronic permittivity. The principal indices are listed lowest first, and the birefringence is their spread.", "Tensors have x along a and y in the plane of a and b, and a Born tensor is that of the atom at its site's listed position, with a row for each direction of the field.", "The structure's stability wasn't tested in HSE06.", "The values leave out spin–orbit coupling.", "The remaining notes are on the crystal's structure and ground state.", "In our tests on oxides, the gap in r²SCAN with a U missed measured ones by 0.5 eV on average, and was about as often too wide as too narrow.", "r²SCAN+U can choose the wrong magnetic order, or give one to a crystal that really has none."], "caution": "Some of these results are doubtful; see the notes after them.", "values": {"electronic_permittivity": 5.36, "refractive_index": 2.32, "principal_refractive_indices": [2.01, 2.454, 2.454], "birefringence": 0.444, "reflectance_below_the_gap": 0.157, "electronic_polarisability_Å3_per_formula_unit": 13.4, "electronic_permittivity_tensor": [[6.02, 0, 0], [0, 6.02, 0], [0, 0, 4.04]], "born_charges_e": [{"site": "Zn", "mean": 2.94, "tensor": [[2.75, 0.32, 0], [-0.32, 2.75, 0], [0, 0, 3.33]]}, {"site": "Co", "mean": 3.45, "tensor": [[4.14, 0, 0], [0, 4.14, 0], [0, 0, 2.06]]}, {"site": "Te", "mean": 5.11, "tensor": [[6.34, 0, 0], [0, 6.34, 0], [0, 0, 2.65]]}, {"site": "O", "mean": -1.92, "tensor": [[-2.15, -0.6, 0.03], [-0.97, -2.26, -0.6], [0.05, -0.6, -1.34]]}]}, "structure": {"cell": {"a": 4.941, "c": 8.939}, "sites": [["Zn", "2b", 0, 0, 0], ["Co", "2c", "1/3", "2/3", 0.25], ["Te", "2d", "2/3", "1/3", 0.25], ["O", "12i", 0.0088, 0.3588, 0.135]], "relaxed_in": "r²SCAN+U (U = 2.3 eV on Co)", "starting_structure": "a calculated one from the Alexandria database"}, "ground_state": {"method": "r²SCAN+U", "program": "dft", "energy_above_hull_meV_per_atom": 60, "magnetic_order": "antiferromagnetic"}, "notes_on_the_results": {"notes": ["Where the gap without exact exchange is narrow or closed, as it is here, HSE06's electronic permittivity can be far off."]}, "run_times": {"this_property": ["HSE06 single point (36 atoms, 24 k-points, spin-polarised): 20 min on 16 vCPUs (AMD EPYC).", "HSE06 DFPT permittivity and Born charges with their ground state (36 atoms, 24 k-points, further k-points of its own for the field's response, spin-polarised): 12 min on 32 vCPUs (AMD EPYC).", "Together these used 12 vCPU-hours."]}}